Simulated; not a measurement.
{"title": "Selective deposition: binding and first reactions of Si(nPr)(OMe)₃ [trimethoxy(propyl)silane] on bare W(110)", "notation": "A star marks what is bound to the surface. nPr is propyl and OMe is methoxo.", "series": [{"series": "Selective deposition: Si(nPr)(OMe)₃ [trimethoxy(propyl)silane] on each surface", "what_changes": "the surface"}, {"series": "Selective deposition: each inhibitor on bare W(110)", "what_changes": "the inhibitor"}], "method": {"slab": "The slab was cut from the bulk crystal, with 4 atomic layers. The lowest 2 are held at the bulk's places. For this record DFT relaxed all but the 32 held atoms of the slab's 64 (W₆₄), in a periodic cell of 10.95 by 10.95 Å at 109° (1.13 nm²) that is 30 Å high.", "dft": "Plane-wave PAW DFT, with a cutoff of 540 eV (around which the plane waves fade out), a 3×3 mesh of k-points centred on Γ, Gaussian smearing of 0.2 eV and a dipole correction. Each gas is one molecule in a box, at the same cutoff. Structures were converged on r²SCAN+rVV10's own forces, to 0.03 eV/Å unless a doubt says otherwise, by our optimiser, in which a learned potential only chooses the next point. Each energy is then a single point with a search for lower electronic states, magnetic ones included. The values in optB88-vdW, rev-vdW-DF2 and RPBE are such single points on r²SCAN+rVV10's structures, and not those methods' own minima or saddles. RPBE has no dispersion term, so can put a state that dispersion binds, as it does a large adsorbed molecule, far too high. The values on a finer k-mesh are single points on the same structures.", "search_for_poses": "Poses of the whole molecule were proposed by the learned potential PET-MAD-S 1.6.0 and another learned potential, from 240 starts and by brief heating. DFT relaxed 6 of the lowest. The bound state is the lowest that stayed whole, of those and of the reactions' own starts, and a lower one may exist.", "search_for_reactions": "The sorts of reaction were chosen by rule, from the molecule's groups and the face's sites. Each was searched with the potential PET-MAD (PET-MAD-S 1.6, learned from r²SCAN without spin), with D3(BJ) added, from many docked starts at a few sites of each kind and from the lowest poses, by climbing from half-made bonds and by driving them. DFT followed the likeliest paths of the likeliest sorts, going by their tops and by how firmly their products are held. A product is its own path's, and a lower one may lie at another site. A saddle has a negative curvature in DFT, and was followed down on both sides. No barrier was searched for between the gas, the bound state and a path's own start. A lower path, or another reaction altogether, may exist.", "warnings": "The optimiser's points go through the program's interface for dynamics, which can warn of a trajectory's energy whenever the search jumps to an unrelated structure. A real change of electronic state at a given structure shows against its single point, and is then listed as a doubt.", "states": "All of these are r²SCAN+rVV10's, unless a key names another method. An atom's number is its place in the cell, and a bonded neighbour is any atom within about 1.3 times the sum of the covalent radii, which at a saddle can be a mere contact. Energies count from the surface before the step, with any arriving gas far away. An imaginary wavenumber is from DFT's curvature along a direction that the optimiser's model gave, so its size is a lower limit. Where a molecule has no bound empty level, its LUMO is a state of its box. A d band's centre is taken from 10 eV below the Fermi level to 5 eV above. The dipole is the whole cell's, and is positive where its positive end is on top. Positions are those of the molecule and the atoms that hold it, with the vacuum along +z."}, "known_errors": ["This method's transition states missed our check against measurements: r²SCAN+rVV10 put 18 of 19, mostly of small molecules on silicon and metals, lower against the gas than experiments do, and was off by 0.38 eV on average (76% of their mean size, or 3.7 decades in a rate at 250 °C), and rev-vdW-DF2 by 0.30 eV (59%). A second check judged r²SCAN+rVV10's mean errors by pass marks that we fixed beforehand. Its measurements are mostly of small molecules, and its desorptions mostly of weakly bound ones, near 200 K. The 55 free-energy barriers to desorption from metals were 22% off, mostly too high, which passes, but is no better than guessing one value for all (rev-vdW-DF2 was 30% off, mostly too low, and misses). Without Au and Ag r²SCAN+rVV10's error is 32%, which would miss. The 31 on bare oxides and graphite were 18% off, which passes (rev-vdW-DF2 was 29% off, and misses). The 20 prefactors of desorption were 1.5 decades off, mostly too high, which only just passes, but is no better than guessing one value for all. The 16 free-energy barriers to a first reaction on metals were 26% off, mostly too low, which misses (rev-vdW-DF2 was 26% off, mostly too low, and misses). The 14 free-energy barriers to a layer's decomposition on metals were 51% off, mostly too high, which misses, and is no better than guessing one value for all (rev-vdW-DF2 was 50% off, and misses). The worst was four times too high, in a perfect layer that left its fragments no free site, and 3 more layers gave no value. The 10 chances that a precursor reacts at a collision were 4.2 decades off, too high in 8, which misses, and is no better than guessing one value for all (rev-vdW-DF2 was 4.0 decades off, too high in 8, and misses). About half of those references are our estimates from the dose that saturates a face, whereas the calculation is for its best site. The 12 chances that H₂ or CH₄ reacts at a collision with a metal were 1.6 decades off, too high in 12, which passes (rev-vdW-DF2 was 1.0 decades off, too high in 10, and passes). The 43 full layers' densities were 27% off, which misses. On metals the outcome was right for 42 of 43 molecules that react on heating, and 18 of 27 that leave whole, which misses. Another 5 of its slowest cases hadn't ended. No rate was checked for a precursor of Mo, Ru or Hf, on a native oxide, or for any precursor on a layer.", "In r²SCAN+rVV10, 39 bound states moved by 0.02 eV on average (1% of the binding), and by 0.2 eV at most. The tops of 34 fastest reactions moved by 0.11 eV (11% of the barrier): four were lower by 0.1 to 0.5 eV, and three were higher, the worst by 0.8 and 1.2 eV. Once a slower reaction's top fell by 0.5 eV, which made it the fastest. Both searches share their potentials and their rules for sites, so they can miss the same path.", "Outside the rates, energies are electronic ones, extrapolated to no smearing, with no zero-point, thermal or entropy terms and no spin–orbit coupling. They hold for this slab and coverage, and the slab's size wasn't varied for this case.", "The face is one ideal slab, without steps, defects or impurities other than any that its description names, and it carries one such molecule in each cell.", "These are calculated steps on ideal slabs, and no forecast of whether or where a film grows, even where the methods agree. A rule that we built on such steps called 22 of 50 published cases of selective deposition rightly (44%), where always saying “no selectivity” gets 25."], "doubts": ["Some of these results are doubtful; see the notes after them."], "binding": {"value": {"quantity": "adsorption energy, which is negative where it binds. With its sign turned it's the barrier to desorption, if none lies in the way of adsorption", "eV": {"r²SCAN+rVV10": -2.41, "optB88-vdW": -2.0, "rev-vdW-DF2": -2.03, "RPBE": 0.16, "r²SCAN+rVV10 on a finer k-mesh": -2.34}, "agreement": "The slab's 3 methods with dispersion agree on the sign, and span 0.41 eV, or 17% of r²SCAN+rVV10's value. RPBE, without dispersion, has the opposite sign to r²SCAN+rVV10."}, "relaxed_poses_above_the_lowest_in_r²SCAN+rVV10_eV": "0.00, 0.02 (it reacted), 0.39, 0.44, 0.46, 0.49. These are the relaxations' own energies, before any search for a lower magnetic state.", "held_by": "2 bonds between its Si and the face's W and 4 bonds between its O and the face's W", "shortest_distances_Å": {"its Si to the face's W": 2.61, "its O to the face's W": 2.15}, "its_most_stretched_bond": "Si–O, by 26%", "states": {"the surface alone": {"bonded_neighbours_Å": {"W55": "10 W at 2.68 to 3.16", "W56": "10 W at 2.68 to 3.16"}, "bader_charges_e": {"W55": -0.06, "W56": -0.06}, "work_function_eV": 4.99, "d_band_centres_from_the_fermi_level_eV": {"W55": -0.2, "W56": -0.2}, "dipole_e_Å": 0.06}, "the free molecule": {"bonded_neighbours_Å": {"Si65": "O87 1.63, O82 1.63, O77 1.64, C68 1.85", "O87": "C86 1.42, Si65 1.63"}, "bader_charges_e": {"Si65": 3.23, "O87": -1.42}, "homo_lumo_gap_eV": {"r²SCAN+rVV10": 6.5}}, "the bound molecule": {"bonded_neighbours_Å": {"W55": "O82 2.33, Si65 2.61, 10 W at 2.73 to 3.24", "W56": "O87 2.15, 10 W at 2.72 to 3.20, Si65 2.73", "Si65": "O77 1.73, O87 1.77, O82 2.06, C68 1.88, W55 2.61, W56 2.73", "O87": "C86 1.42, Si65 1.77, W56 2.15"}, "bader_charges_e": {"W55": 0.16, "W56": 0.34, "Si65": 2.14, "O87": -1.38, "sum over the atoms from the gas": -0.95}, "work_function_eV": 3.51, "dipole_e_Å": 0.98}}, "vibrations": {"method": "r²SCAN+rVV10, harmonic, with imaginary wavenumbers written as negative", "moving_atoms": "C6H16O3Si", "zero_point_energy_less_the_reactants_eV": 0.0, "wavenumbers_per_cm": [3110, 3098, 3090, 3081, 3080, 3075, 3065, 3030, 3024, 3023, 3010, 3001, 2995, 2992, 2945, 2851, 1497, 1491, 1484, 1482, 1478, 1473, 1467, 1465, 1453, 1451, 1441, 1436, 1421, 1395, 1357, 1329, 1228, 1204, 1189, 1171, 1165, 1159, 1154, 1135, 1068, 1043, 1033, 1027, 999, 967, 897, 810, 733, 715, 615, 544, 461, 422, 394, 383, 350, 324, 295, 293, 257, 253, 242, 236, 214, 201, 198, 190, 159, 150, 132, 118, 108, 90, 81, 76, 39, 31]}, "positions_Å": "W55 8.20 0.00 12.74; W56 7.28 2.59 12.72; W59 10.97 -0.04 12.70; W60 10.08 2.64 12.72; Si65 8.41 1.43 14.91; C66 6.24 -0.11 18.20; C67 6.65 0.19 16.77; C68 8.01 0.89 16.67; H69 5.27 -0.61 18.24; H70 6.97 -0.75 18.69; H71 6.16 0.81 18.79; H72 6.67 -0.74 16.19; H73 5.88 0.81 16.28; H74 7.97 1.82 17.26; H75 8.79 0.28 17.13; C76 10.87 2.39 15.87; O77 9.81 2.44 14.91; H78 11.50 3.27 15.71; H79 11.48 1.49 15.72; H80 10.45 2.40 16.88; C81 9.76 -1.25 15.41; O82 9.70 -0.13 14.52; H83 10.10 -2.14 14.86; H84 10.50 -1.04 16.19; H85 8.78 -1.44 15.84; C86 7.26 3.95 15.65; O87 7.24 2.76 14.87; H88 6.43 4.58 15.31; H89 7.10 3.69 16.70; H90 8.20 4.48 15.52"}, "reactions": [{"sort": "scission of one of its C–H bonds", "equation": "Si(nPr)(OMe)₃ → C₆H₁₅O₃Si* + H*, by C–H scission", "reacting_bonds": {"where_the_path's_search_began": "at a C bonded to three H and one O, over one W atom", "bonds_to_break": ["C81–H83"], "pairs_that_the_search_drew_together": ["H83–W54", "C81–W54"]}, "outcome": "One saddle was found on the path. The product has a lower form, which a learned potential found and DFT relaxed, and the way to it wasn't calculated. The reaction energy is that form's.", "values": [{"quantity": "barrier, from the bound molecule to the highest saddle", "eV": {"r²SCAN+rVV10": 0.49, "optB88-vdW": 0.56, "rev-vdW-DF2": 0.49, "RPBE": 0.52, "r²SCAN+rVV10 on a finer k-mesh": 0.5}, "agreement": "The slab's 3 methods with dispersion span 0.07 eV, or 14% of r²SCAN+rVV10's value."}, {"quantity": "energy of the highest saddle, from the reactants apart", "eV": {"r²SCAN+rVV10": -1.93, "optB88-vdW": -1.44, "rev-vdW-DF2": -1.54, "RPBE": 0.68, "r²SCAN+rVV10 on a finer k-mesh": -1.84}, "agreement": "The slab's 3 methods with dispersion agree on the sign, and span 0.49 eV, or 25% of r²SCAN+rVV10's value. RPBE, without dispersion, has the opposite sign to r²SCAN+rVV10."}, {"quantity": "reaction energy with all the products on the surface, from the reactants apart", "eV": {"r²SCAN+rVV10": -3.48, "optB88-vdW": -2.77, "rev-vdW-DF2": -2.91, "RPBE": -0.71, "r²SCAN+rVV10 on a finer k-mesh": -3.39}, "agreement": "The slab's 3 methods with dispersion agree on the sign, and span 0.71 eV, or 20% of r²SCAN+rVV10's value. RPBE, without dispersion, has the same sign as r²SCAN+rVV10."}], "states": [{"state": "the path's start", "is": "a minimum", "energy_eV": -2.41, "lengths_Å": {"C81–H83": 1.1, "H83–W54": 2.51, "C81–W54": 3.2}, "bonded_neighbours_Å": {"W54": "10 W at 2.62 to 3.19", "C81": "H85 1.09, H84 1.09, H83 1.10, O82 1.44", "H83": "C81 1.10"}, "bader_charges_e": {"W54": -0.06, "C81": 0.47, "H83": 0.0, "sum over the atoms from the gas": -0.95}, "work_function_eV": 3.51, "dipole_e_Å": 0.98, "other_bonds_since_the_reactants": "W55–Si65, W55–O82, W56–Si65, W56–O87, W59–O82 and W60–O77 formed"}, {"state": "the saddle", "is": "a saddle", "energy_eV": -1.93, "lengths_Å": {"C81–H83": 1.46, "H83–W54": 1.83, "C81–W54": 2.43}, "imaginary_wavenumber_per_cm": 988, "bonded_neighbours_Å": {"W54": "H83 1.83, C81 2.43, 10 W at 2.71 to 3.18", "C81": "H85 1.09, H84 1.10, O82 1.42, W54 2.43", "H83": "W54 1.83, W58 2.12"}, "bader_charges_e": {"W54": 0.19, "C81": 0.3, "H83": -0.18, "sum over the atoms from the gas": -1.29}, "work_function_eV": 3.51, "dipole_e_Å": 0.98, "other_bonds_since_the_reactants": "W55–Si65, W55–O82, W56–Si65, W56–O87, W58–H83, W59–O82 and W60–O77 formed, and Si65–O82 parted"}, {"state": "the path's end", "is": "a minimum", "energy_eV": -2.92, "lengths_Å": {"C81–H83": 2.58, "H83–W54": 1.93, "C81–W54": 2.24}, "bonded_neighbours_Å": {"W54": "H83 1.93, C81 2.24, 10 W at 2.72 to 3.19", "C81": "H85 1.09, H84 1.09, O82 1.48, W54 2.24", "H83": "W54 1.93, W53 1.94, W58 2.04"}, "bader_charges_e": {"W54": 0.41, "C81": 0.08, "H83": -0.48, "sum over the atoms from the gas": -1.76}, "work_function_eV": 3.67, "dipole_e_Å": 0.88, "other_bonds_since_the_reactants": "W53–H83, W55–Si65, W55–O82, W56–Si65, W56–O87, W58–H83, W59–O82 and W60–O77 formed"}, {"state": "the settled product", "bonded_neighbours_Å": {"W54": "H85 2.10, C81 2.28, 10 W at 2.66 to 3.28", "C81": "H84 1.10, H85 1.14, O82 1.45, W54 2.28, W58 2.37, W59 2.59", "H83": "W49 1.92, W52 2.04, W53 2.05"}, "bader_charges_e": {"W54": 0.13, "C81": -0.05, "H83": -0.51}, "work_function_eV": 3.56, "dipole_e_Å": 0.95}], "positions_Å": {"the saddle": "W54 5.47 7.73 12.69; W55 4.54 10.35 12.73; W56 3.62 12.93 12.70; W58 8.25 7.73 12.62; W59 7.34 10.30 12.69; W60 6.41 12.94 12.73; Si65 4.63 11.71 14.91; C66 2.71 9.77 18.14; C67 2.97 10.32 16.74; C68 4.35 10.99 16.62; H69 1.73 9.29 18.19; H70 3.46 9.02 18.40; H71 2.75 10.56 18.89; H72 2.88 9.52 16.00; H73 2.19 11.04 16.47; H74 4.41 11.81 17.34; H75 5.14 10.28 16.89; C76 7.14 12.56 15.91; O77 6.11 12.60 14.91; H78 7.77 13.44 15.76; H79 7.74 11.66 15.79; H80 6.68 12.59 16.91; C81 5.87 8.64 14.91; O82 6.04 9.94 14.38; H83 6.69 7.78 14.05; H84 6.63 8.44 15.67; H85 4.88 8.51 15.34; C86 3.60 14.19 15.74; O87 3.52 13.03 14.91; H88 2.77 14.85 15.46; H89 3.49 13.89 16.78; H90 4.54 14.71 15.58", "the settled product": "W49 3.63 5.17 12.64; W52 0.88 12.87 12.64; W53 6.41 5.14 12.61; W54 5.43 7.70 12.63; W55 4.57 10.33 12.76; W56 3.65 12.91 12.71; W58 8.18 7.74 12.69; W59 7.37 10.34 12.67; W60 6.41 12.94 12.73; Si65 4.65 11.68 14.94; C66 2.97 9.45 18.11; C67 3.18 10.05 16.72; C68 4.46 10.88 16.62; H69 2.06 8.85 18.15; H70 3.81 8.81 18.39; H71 2.89 10.24 18.87; H72 3.21 9.25 15.98; H73 2.32 10.67 16.45; H74 4.46 11.67 17.39; H75 5.34 10.25 16.83; C76 7.15 12.63 15.92; O77 6.13 12.57 14.91; H78 6.68 12.59 16.91; H79 7.69 13.56 15.78; H80 7.83 11.79 15.79; C81 6.67 8.51 14.35; O82 6.33 9.91 14.37; H83 4.93 4.24 13.70; H84 7.41 8.28 15.13; H85 5.73 7.95 14.69; C86 3.66 14.13 15.79; O87 3.53 12.98 14.95; H88 4.61 14.63 15.60; H89 2.84 14.81 15.55; H90 3.58 13.81 16.83"}, "notes_on_the_results": {"doubts": ["In its product's settled form a further bond (Si–O) is 53% longer than in the gas, and so has all but parted."]}}, {"sort": "scission of its Si–OMe bond", "equation": "Si(nPr)(OMe)₃ → Si(nPr)(OMe)₂* + OMe*", "reacting_bonds": {"where_the_path's_search_began": "over one W atom", "bonds_to_break": ["Si65–O82"], "pairs_that_the_search_drew_together": ["Si65–W55", "O82–W55"]}, "outcome": "One saddle was found on the path. The product has a lower form, which a learned potential found and DFT relaxed, and the way to it wasn't calculated. The reaction energy is that form's.", "values": [{"quantity": "barrier, from the bound molecule to the highest saddle", "eV": {"r²SCAN+rVV10": 0.13, "optB88-vdW": 0.09, "rev-vdW-DF2": 0.12, "RPBE": 0.07, "r²SCAN+rVV10 on a finer k-mesh": 0.14}, "agreement": "The slab's 3 methods with dispersion span 0.04 eV, or 31% of r²SCAN+rVV10's value."}, {"quantity": "energy of the highest saddle, from the reactants apart", "eV": {"r²SCAN+rVV10": -2.28, "optB88-vdW": -1.91, "rev-vdW-DF2": -1.91, "RPBE": 0.23, "r²SCAN+rVV10 on a finer k-mesh": -2.21}, "agreement": "The slab's 3 methods with dispersion agree on the sign, and span 0.37 eV, or 16% of r²SCAN+rVV10's value. RPBE, without dispersion, has the opposite sign to r²SCAN+rVV10."}, {"quantity": "reaction energy with all the products on the surface, from the reactants apart", "eV": {"r²SCAN+rVV10": -3.14, "optB88-vdW": -2.72, "rev-vdW-DF2": -2.73, "RPBE": -0.66, "r²SCAN+rVV10 on a finer k-mesh": -3.07}, "agreement": "The slab's 3 methods with dispersion agree on the sign, and span 0.42 eV, or 13% of r²SCAN+rVV10's value. RPBE, without dispersion, has the same sign as r²SCAN+rVV10."}], "states": [{"state": "the saddle", "is": "a saddle", "energy_eV": -2.28, "lengths_Å": {"Si65–O82": 2.58, "Si65–W55": 2.58, "O82–W55": 2.27}, "imaginary_wavenumber_per_cm": 180, "bonded_neighbours_Å": {"W55": "O82 2.27, Si65 2.58, 10 W at 2.69 to 3.21", "Si65": "O87 1.71, O77 1.73, C68 1.88, W55 2.58, W56 2.71", "O82": "C81 1.43, W59 2.09, W55 2.27"}, "bader_charges_e": {"W55": 0.21, "Si65": 2.02, "O82": -1.22, "sum over the atoms from the gas": -1.04}, "work_function_eV": 3.4, "dipole_e_Å": 1.05, "other_bonds_since_the_reactants": "W56–Si65, W56–O87, W59–O82 and W60–O77 formed"}, {"state": "the settled product", "bonded_neighbours_Å": {"W55": "Si65 2.51, 10 W at 2.70 to 3.17", "Si65": "O77 1.74, O87 1.75, C68 1.89, W55 2.51", "O82": "C81 1.44, W58 2.09, W54 2.22, W59 2.26"}, "bader_charges_e": {"W55": 0.01, "Si65": 1.89, "O82": -1.24}, "work_function_eV": 3.51, "dipole_e_Å": 0.98}]}], "rates": {"about": "Rates are by transition-state theory, from each named method's energies on r²SCAN+rVV10's structures, with a value for each temperature. The spread is the range of the methods' logarithms. rev-vdW-DF2 and optB88-vdW are close kin, so their agreement shows little. Gases are ideal, with their translation, rigid rotation, symmetry number and spin. Calculated vibrations are r²SCAN+rVV10's harmonic ones, of the whole molecule and of the surface's light atoms that it engages. A small imaginary one counts as real, and any under 50 cm⁻¹ is raised to that. Estimated vibrations come from a rule of ours, which turns a gas's rigid motions into soft vibrations and is fitted to calculated ones, so their prefactors are only typical ones. On 919 calculated states, most of them outside that fit, it misses the free energy's thermal part by 12% on average (about 13-fold in a rate at 280 °C), and by far more with bulky ligands, so it's shifted to match a like calculated state where there is one. Every site is taken to cover 0.2 nm², to match the calculated one, to ignore its neighbours and to trap each molecule that strikes it while it's empty. Desorption follows from that by detailed balance. “At once” marks a constant over kT/h, about 10¹³ s⁻¹, where this theory fails and no spread is given. A reaction's rate is how fast an unreacted site is converted for good, if that were its only reaction. A product can fall back until its by-product leaves, or until a further step uses it up, which is assumed to take a second. Only the time that a site spends unreacted is counted, so a rate can exceed that step's. An H atom that splits off an arriving molecule on a metal is assumed not to return. The rate includes the wait for a molecule, so it can't exceed the collisions, and methods that all reach that limit may still differ on the barrier. Tunnelling, other conformers and a weakly bound molecule's free gliding are left out, so the spread isn't the whole error. These are single steps on an ideal face, and not rates of growth.", "celsius": [150, 250, 350, 450], "gas_pressure_Pa": 10, "log10_collisions_with_a_site_per_second": [4.3, 4.3, 4.2, 4.2], "the_whole_molecule": {"vibrations": "calculated", "entropy_of_adsorption_J_per_mol_K_at_250_C_and_1_bar": -264, "desorption": {"log10_prefactor_per_second_at_250_C": 21.8, "arrhenius_activation_energy_eV_at_250_C": {"r²SCAN+rVV10": 2.37, "rev-vdW-DF2": 1.98, "optB88-vdW": 1.95}, "log10_rate_constant_per_second": {"r²SCAN+rVV10": [-6.4, -1.0, 2.6, 5.2], "rev-vdW-DF2": [-1.8, 2.7, 5.8, 7.9], "optB88-vdW": [-1.5, 3.0, 6.0, 8.1], "spread": [4.9, 4.0, 3.4, 2.9]}}, "log10_share_of_sites_taken_if_it_did_not_react": {"r²SCAN+rVV10": [0.0, 0.0, 0.0, -1.1], "rev-vdW-DF2": [0.0, 0.0, -1.5, -3.7], "optB88-vdW": [0.0, 0.0, -1.8, -4.0], "spread": [0.0, 0.0, 1.8, 2.9]}}, "reactions": [{"equation": "Si(nPr)(OMe)₃ → C₆H₁₅O₃Si* + H*, by C–H scission", "vibrations": "calculated and estimated", "over_its_transition_state_from_the_bound_molecule": {"log10_prefactor_per_second_at_250_C": 13.6, "arrhenius_activation_energy_eV_at_250_C": {"r²SCAN+rVV10": 0.43, "rev-vdW-DF2": 0.43, "optB88-vdW": 0.51}, "log10_rate_constant_per_second": {"r²SCAN+rVV10": [8.4, 9.4, 10.1, 10.6], "rev-vdW-DF2": [8.4, 9.4, 10.1, 10.6], "optB88-vdW": [7.5, 8.7, 9.5, 10.0], "spread": [0.9, 0.7, 0.6, 0.6]}}, "log10_reverse_rate_constant_per_second": {"r²SCAN+rVV10": [-5.3, -1.8, 0.5, 2.3], "rev-vdW-DF2": [-3.1, 0.0, 2.1, 3.6], "optB88-vdW": [-2.7, 0.3, 2.4, 3.8], "spread": [2.6, 2.1, 1.9, 1.5]}, "log10_chance_that_a_colliding_molecule_reacts_before_it_leaves": {"r²SCAN+rVV10": [0.0, 0.0, 0.0, 0.0], "rev-vdW-DF2": [0.0, 0.0, 0.0, 0.0], "optB88-vdW": [0.0, 0.0, 0.0, 0.0], "spread": [0.0, 0.0, 0.0, 0.0]}, "log10_rate_per_site_per_second_if_it_were_the_only_reaction": {"r²SCAN+rVV10": [4.3, 4.3, 4.2, 4.2], "rev-vdW-DF2": [4.3, 4.3, 4.2, 4.2], "optB88-vdW": [4.3, 4.3, 4.2, 4.2], "spread": [0.0, 0.0, 0.0, 0.0]}}, {"equation": "Si(nPr)(OMe)₃ → Si(nPr)(OMe)₂* + OMe*", "vibrations": "calculated", "over_its_transition_state_from_the_bound_molecule": {"log10_prefactor_per_second_at_250_C": 13.6, "arrhenius_activation_energy_eV_at_250_C": {"r²SCAN+rVV10": 0.13, "rev-vdW-DF2": 0.12, "optB88-vdW": 0.09}, "log10_rate_constant_per_second": {"r²SCAN+rVV10": [12.0, 12.3, 12.5, 12.7], "rev-vdW-DF2": [12.2, 12.4, 12.6, 12.7], "optB88-vdW": [12.5, 12.7, 12.8, 12.9], "spread": [0.5, 0.4, 0.3, 0.2]}}, "log10_reverse_rate_constant_per_second": {"r²SCAN+rVV10": [2.9, 4.8, 6.2, 7.1], "rev-vdW-DF2": [3.3, 5.1, 6.4, 7.3], "optB88-vdW": [3.4, 5.3, 6.5, 7.4], "spread": [0.5, 0.5, 0.3, 0.3]}, "log10_chance_that_a_colliding_molecule_reacts_before_it_leaves": {"r²SCAN+rVV10": [0.0, 0.0, 0.0, -0.2], "rev-vdW-DF2": [0.0, 0.0, -0.1, -2.5], "optB88-vdW": [0.0, 0.0, -0.2, -2.6], "spread": [0.0, 0.0, 0.2, 2.4]}, "log10_rate_per_site_per_second_if_it_were_the_only_reaction": {"r²SCAN+rVV10": [4.3, 4.3, 4.2, 4.0], "rev-vdW-DF2": [4.3, 4.3, 4.1, 1.7], "optB88-vdW": [4.3, 4.3, 4.0, 1.6], "spread": [0.0, 0.0, 0.2, 2.4]}}]}, "notes_on_the_results": {"doubts": ["The bound molecule has a bond far longer than in the gas (Si–O, by 26%), so it's only loosely called whole."]}, "run_times": ["placing of the adsorbate's starts, by geometry alone: 4 s on 4 vCPUs (Intel Xeon).", "relaxations with a learned potential, and not DFT, 2 runs (90 atoms): 1 to 38 s each on one shared H100.", "anneals by molecular dynamics, and relaxations with a learned potential, and not DFT, 3 runs (90 atoms): 35 to 60 s each on one shared H100.", "search for poses with the learned potential PET-MAD-S 1.6.0 and D3 (90 atoms): 1,027 s on 16 vCPUs (AMD EPYC).", "r²SCAN+rVV10 relaxation, with the learned potential PET-MAD choosing the steps, 9 runs (64 to 90 atoms): 113 to 380 s each on 16 vCPUs (AMD EPYC).", "r²SCAN+rVV10 single point, with a search for lower electronic states, 10 runs (64 to 90 atoms): 609 to 1,047 s each on 16 vCPUs (AMD EPYC).", "r²SCAN+rVV10 relaxation of a molecule in the DFT code, with the learned potential PET-MAD choosing the steps (26 atoms): 47 s on 8 vCPUs (AMD EPYC).", "r²SCAN+rVV10 single point of a molecule in the DFT code, with a search for lower electronic states, 2 runs (26 atoms): 45 to 46 s each on 8 vCPUs (AMD EPYC).", "search for the step's paths with the learned potential PET-MAD and D3(BJ), 2 runs (90 atoms): 1,419 to 2,246 s each on 16 vCPUs (AMD EPYC).", "r²SCAN+rVV10 search for saddles and their ends in the DFT code, with the learned potential PET-MAD choosing the steps, 2 runs (90 atoms): 3,357 to 3,845 s each on 16 vCPUs (AMD EPYC).", "rev-vdW-DF2 single point, with a search for lower electronic states, 4 runs (64 to 90 atoms): 283 to 441 s each on 16 vCPUs (AMD EPYC).", "optB88-vdW single point, with a search for lower electronic states, 4 runs (64 to 90 atoms): 360 to 574 s each on 16 vCPUs (AMD EPYC, Intel Xeon).", "RPBE single point, with a search for lower electronic states, 4 runs (64 to 90 atoms): 290 to 560 s each on 16 vCPUs (AMD EPYC).", "r²SCAN+rVV10 single point, with a search for lower electronic states, 4 runs (64 to 90 atoms): 768 to 999 s each on 60 vCPUs (Intel Xeon).", "rev-vdW-DF2 single point of a molecule in the DFT code, with a search for lower electronic states (26 atoms): 29 s on 8 vCPUs (AMD EPYC).", "optB88-vdW single point of a molecule in the DFT code, with a search for lower electronic states (26 atoms): 28 s on 8 vCPUs (AMD EPYC).", "RPBE single point of a molecule in the DFT code, with a search for lower electronic states (26 atoms): 16 s on 8 vCPUs (AMD EPYC).", "rev-vdW-DF2 single points on 3 structures in the DFT code, with a search for lower electronic states, 2 runs (90 atoms): 1,009 to 1,301 s each on 16 vCPUs (AMD EPYC).", "optB88-vdW single points on 3 structures in the DFT code, with a search for lower electronic states, 2 runs (90 atoms): 1,027 to 1,130 s each on 16 vCPUs (AMD EPYC).", "RPBE single points on 3 structures in the DFT code, with a search for lower electronic states, 2 runs (90 atoms): 956 to 1,289 s each on 16 vCPUs (AMD EPYC).", "r²SCAN+rVV10 single points on 3 structures in the DFT code, with a search for lower electronic states, 2 runs (90 atoms): 2,596 to 2,905 s each on 60 vCPUs (Intel Xeon).", "r²SCAN+rVV10 force constants by finite differences in the DFT code, 7 runs (64 to 90 atoms): 413 to 6,107 s each on 16 vCPUs (AMD EPYC).", "r²SCAN+rVV10 force constants by finite differences in the DFT code (26 atoms): 1,872 s on 8 vCPUs (AMD EPYC)."]}